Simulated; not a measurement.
{"formula": "UFe2Si2", "space_group": "I4/mmm", "property": "magnetic ordering temperature, exchange couplings and magnons", "method": {"name": "r²SCAN linear response, with a classical Monte Carlo", "program": "The DFT code and UppASD 6.0.2"}, "notes": ["These values belong to the calculated collinear order, which may well not be the real one, and another order would have others.", "The spins are turned slightly, with all the electrons free to relax, and the energy is mapped on E = −Σ J e·e over pairs of unit vectors, so a positive J favours parallel spins.", "The response is on a k-mesh of 1,125 points, with 62 empty bands and a smearing of 0.1 eV.", "The Curie–Weiss temperature is much rougher than an ordering temperature, and can have the wrong sign where couplings compete.", "The remaining notes are on the crystal's structure and ground state.", "A partly filled 5f shell has several states in r²SCAN, and a calculation can end in one that is up to 0.1 eV per atom above the lowest, with another gap and another ranking of the magnetic orders. In our tests, r²SCAN's volumes for metals with moments on uranium ran from 4% too small to 7% too large.", "DFT can miss strong correlation in the 5f bands of uranium, so the real states at the Fermi level may be quite different.", "r²SCAN can give a metal moments that are too large, or that the real one lacks, and can choose the wrong order."], "caution": "Some of these results are doubtful; see the notes after them.", "values": {"curie_temperature_K": null}, "structure": {"cell": {"a": 3.963, "c": 9.95}, "sites": [["U", "2a", 0, 0, 0], ["Fe", "4d", 0, 0.5, 0.25], ["Si", "4e", 0, 0, 0.3818]], "relaxed_in": "r²SCAN", "starting_structure": "a calculated one from the Materials Project"}, "measured": ["Measurements find no magnetic order (a Pauli paramagnet; quoted by Szlawska et al., Scientific Reports, 2023)."], "ground_state": {"method": "r²SCAN", "program": "dft", "energy_above_hull_meV_per_atom": 0, "magnetic_order": "ferrimagnetic"}, "notes_on_the_results": {"notes": ["Because of the f moments of U, none of the figures below is given as a value.", "In this calculation it is a metal. Its spins are U 2.58 and Fe 2.37 μB, with what they induce around them. Spin–orbit coupling is left out, and the functional describes the f moments of U badly, so what follows may be far from the truth.", "The chief couplings in meV, each with the first atom's number of such neighbours and how their spins lie: Fe–Fe +81.5 (4 at 2.80 Å, parallel), −15.2 (4 at 3.96 Å, parallel), +10.4 (4 at 6.36 Å, parallel), +1.7 (4 at 6.36 Å, parallel); U–Fe −28.0 (8 at 3.18 Å, opposed), −2.0 (16 at 5.08 Å, opposed); U–U −20.1 (4 at 3.96 Å, parallel). They are chosen by strength, number and nearness, and the strongest left out is U–U +10.7 (4 at 5.60 Å, parallel).", "All of one atom's couplings add up to: U +212, Fe +364 meV. In such a sum each counts as positive where it favours this order. The model fades them out between 7 and 14 Å, and each sum is of the faded ones, though the chief couplings are given whole. In the model, parallel spins lie 175 meV per spin above this order, with the structure held.", "In the model this order is stable against every small turn, so no spiral, canting or other order lies lower.", "In a classical Monte Carlo (UppASD) it orders at 799 K, against 1260 K in mean field. Couplings that oppose this order cancel 33% of those that favour it. The Monte Carlo's figure is sensitive to errors in that share. The Curie–Weiss temperature is −201 K. In a ferrimagnet the Curie–Weiss temperature describes only the susceptibility far above the transition, and says little about the transition itself.", "Magnons, by UppASD's linear spin-wave theory without anisotropy: their band is 679 meV wide, and the stiffness D of ħω = Dq² is 1240 meV Å², the geometric mean of three principal values that run from 990 to 1900. That is an exchange stiffness A of 14 pJ/m. The higher magnons would be broadened by the electrons' spin flips.", "The remaining notes are on the crystal's structure and ground state.", "The ground state's moments on uranium are the spins alone, without the orbital moments that spin–orbit coupling brings. The real moments on uranium, and their order, may be quite different, and in many such metals they vanish."]}, "run_times": {"this_property": ["r²SCAN single point (5 atoms, 200 k-points, spin-polarised, light settings): 8 s on 4 vCPUs (AMD EPYC).", "r²SCAN single point with exchange couplings (5 atoms, 1,125 k-points, spin-polarised): 4.7 min on 16 vCPUs (AMD EPYC).", "UppASD, classical Heisenberg Monte Carlo temperature scan with the model's ground state and spin waves (3 spins and 639 couplings per cell, supercells of some thousands of spins): 34 s on 16 vCPUs (AMD EPYC).", "Together these used 84 vCPU-minutes."]}}